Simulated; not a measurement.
{"formula": "CdSiAsP", "space_group": "I2_12_12_1", "property": "quasiparticle band gap", "method": {"name": "G₀W₀ from r²SCAN, without phonons or spin–orbit coupling, but for the values that name the coupling", "program": "dft", "known_error": "In our tests on 44 semiconductors without heavy atoms, none an oxide, G₀W₀ from r²SCAN missed the measured band gap by 0.15 eV on average, and was more often too wide."}, "notes": ["Those differ slightly, which adds to the error of any difference between the runs, and can by itself fail a check.", "For the gap with spin–orbit coupling, each band edge is moved as the coupling moves it in r²SCAN.", "The DFT code gives the quasiparticle levels, and our own scripts extrapolate them in plane waves and k-points and interpolate them onto a denser mesh of k-points."], "values": {"band_gap_eV": 1.97, "gap_type": "direct", "valence_top_at": "Γ", "conduction_bottom_at": "Γ", "least_direct_gap_eV": 1.97, "numerical_error_eV": 0.06, "quasiparticle_weight_at_valence_top": 0.77, "quasiparticle_weight_at_conduction_bottom": 0.79, "gap_between_the_same_states_in_r²SCAN_eV": 1.49, "gap_between_the_same_states_with_bare_exchange_eV": 6.5, "band_gap_with_spin_orbit_eV": 1.95, "least_direct_gap_with_spin_orbit_eV": 1.95}, "structure": {"cell": {"a": 5.766, "b": 5.846, "c": 10.705}, "sites": [["Cd", "4c", 0, 0.25, 0.1173], ["Si", "4c", 0, 0.25, 0.6208], ["As", "4a", 0.2884, 0, 0.25], ["P", "4b", 0.25, 0.5485, 0]], "relaxed_in": "r²SCAN", "starting_structure": "a calculated one, made by putting other elements into a structure from the Materials Project or the Crystallography Open Database and relaxing it with the learned potential PET-OMat"}, "ground_state": {"method": "r²SCAN", "program": "dft", "energy_above_hull_meV_per_atom": 6, "band_gap_eV": 1.49, "magnetic_order": "none"}, "notes_on_the_results": {"notes": ["On 64 k-points, with the screening and the empty bands cut off at 100 eV, G₀W₀'s gap is an unconverged 1.77 eV. Extrapolating the mesh, from 32 and 64 points, changes that by +0.02 eV. Extrapolating the basis, by runs with harder PAW files and cutoffs of up to 260 eV on a coarser mesh, and by a remainder that is fitted to higher cutoffs in small cells, changes it by +0.18 eV. The numerical error is about ±0.06 eV, mostly from the basis."]}, "run_times": {"this_property": ["G₀W₀@r²SCAN quasiparticle energies with their ground state, 2 runs (8 atoms, 454 bands, 100 eV screening cutoff): 11 s (4 k-points) and 45 s (32 k-points) on 4 vCPUs (AMD EPYC).", "G₀W₀@r²SCAN quasiparticle energies with their ground state (8 atoms, 4×4×4 k-mesh, 454 bands, 100 eV screening cutoff): 36 s on 16 vCPUs (AMD EPYC).", "G₀W₀@r²SCAN quasiparticle energies with their ground state, 3 runs (8 atoms, 4 k-points): from 73 s (485 bands, 105 eV screening cutoff) to 16 min (1,761 bands, 260 eV screening cutoff) on 4 vCPUs, summing to 19 min.", "r²SCAN single point with band energies (8 atoms, 72 k-points, bands at 16 k-points): 10 s on 4 vCPUs (AMD EPYC).", "r²SCAN+SOC single point with band energies (8 atoms, 72 k-points, with a search for the band edges over many further k-points): 13 s on 16 vCPUs (AMD EPYC).", "r²SCAN single point with band energies (8 atoms, 72 k-points, bands at 1 k-point): 8 s on 4 vCPUs (AMD EPYC).", "Together these used 94 vCPU-minutes."]}}